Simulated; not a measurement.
{"formula": "MoNi2Rh6", "space_group": "C2/m", "property": "band gap", "method": {"name": "HSE06, without phonons or spin–orbit coupling", "program": "dft", "known_error": "In our tests HSE06 closed several narrow gaps, of up to 0.3 eV, and an optical one of 0.75 eV. A zero can also be false where the real crystal has a lower symmetry."}, "caution": "The crystal's structure or ground state is in some doubt; see the notes after the results.", "structure": {"cell": {"a": 8.355, "b": 3.769, "c": 7.935, "beta": 107.6}, "sites": [["Mo", "2a", 0, 0, 0], ["Ni", "4i", 0.3336, 0, 0.7791], ["Rh", "4i", 0.0041, 0, 0.3278], ["Rh", "4i", 0.3347, 0, 0.4473], ["Rh", "4i", 0.336, 0, 0.1121]], "relaxed_in": "r²SCAN", "starting_structure": "a calculated one from the Alexandria database"}, "values": {"band_gap_eV": 0.0}, "ground_state": {"method": "r²SCAN", "program": "dft", "energy_above_hull_meV_per_atom": 51, "band_gap_eV": 0.0, "magnetic_order": "ferromagnetic", "kind_of_order_is_decided_in_this_method": false}, "notes_on_the_results": {"notes": ["Neither spin has a gap at the Fermi level in HSE06.", "The remaining notes are on the crystal's structure and ground state.", "The magnetic order is undecided, since the lowest states are too close to rank with confidence. DFT often gives a metal weak moments that the real one lacks, so this one's may not be real."]}, "run_times": {"this_property": ["HSE06 single point with band energies (9 atoms, 144 k-points, bands at 14 k-points, spin-polarised): 95 s on 16 vCPUs (AMD EPYC).", "HSE06 single point (9 atoms, 144 k-points, spin-polarised): 68 s on 16 vCPUs (AMD EPYC).", "Together these used 43 vCPU-minutes."]}}